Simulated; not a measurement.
{"property": "core-level binding energies and their shifts (XPS)", "surface": "bare β-Ga₂O₃(010)", "species": "SiMe3Cl (chlorotrimethylsilane), adsorbed whole. Its Cl is bonded to 1 Ga of the surface.", "structure_from": "r²SCAN+rVV10 in our DFT code relaxed it, after a search with a learned potential. It's the lowest structure found in which the adsorbate stays whole, but the search also met a lower product of a reaction. In that functional it lies at -1.16 eV from the clean slab and the free adsorbate.", "series": ["Core levels after adsorption of trimethylsilyl compounds, Me3SiX, on bare β-Ga₂O₃(010), changing the group X", "Core levels after adsorption of the methylchlorosilanes on bare β-Ga₂O₃(010), changing the number of Cl", "Core levels after adsorption of SiMe3Cl on bare oxides, changing the oxide", "Core levels after adsorption of SiMe3Cl on β-Ga₂O₃(010), changing how the surface is ended"], "slab": "The slab was cut from the bulk crystal, with 6 planes, of which the lowest 2 are held. Its back is bare and relaxed. Here its cell has 48 Ga, 72 O, Si, 3 C, 9 H and Cl in all, on 1.37 nm², which makes 0.73 of the added species per nm². The clean face is metastable, as a rearranged form of a slab of 120 atoms lies about 1.2 eV lower in r²SCAN+rVV10.", "definition": "A binding energy is the energy that takes one electron out of that atom's core shell, with the other electrons relaxed and the nuclei held, as in the main line of an X-ray photoelectron spectrum (XPS). It counts from the clean face's vacuum level, with the substrate's own lines held where they are on the clean face, as spectra are aligned in practice. A measured spectrum counts from the sample's Fermi level, and so lies several eV lower, so it's the distances between the lines here, the substrate's included, that compare with one. A shift is this line less the other, so that a positive one is a higher binding energy. Its initial-state part is the change in the depth of the shell's Kohn–Sham level without a hole, and its final-state part is the rest, which is negative where the hole is better screened. Satellites, multiplets and vibrations are left out.", "method": "Plane-wave PAW DFT in VASP 6.6.1, in r²SCAN, HSE06 and PBEsol, all on that one structure, with a cutoff of 450 eV, real-space projectors, Gaussian smearing of 0.05 eV, the Γ point, and the Coulomb kernel cut off across the vacuum. The PAW files are Ga_d, O, Si_GW, C, H and Cl_GW. Each energy is the difference of two self-consistent total energies, with and without the hole (ΔSCF). The hole is spherical and has no spin, and the rest of the core is frozen. The runs have no spin. The electron leaves the slab. Our own classical correction turns the thin slab, with a hole in every cell, into a thick solid with one hole. It treats the hole as a charge in a layered dielectric (after Komsa and Pasquarello, Phys. Rev. Lett. 110, 095505, 2013), whose permittivity is the slab's own answer to a field in r²SCAN. With a hole the bands' fillings are held, with few or no empty bands, so VASP's warnings of too few bands and of their order are expected. The energy is minimised until a step gains under 3 meV, or for at most 16 steps (twice, if those still gain over 30), in PBEsol from the ground state's orbitals, and then in each other functional from the last one's. That aims at the state which grows out of the ground state, though where the hole pulls an empty level down, electrons can drift into it. Charges are Bader's, from critic2, and count the hole's own. They're only a rough guide to a shift, since a hole makes its atom's basin swell, and the border between two atoms of one element moves easily. So a species' gain of Bader electrons overstates what the hole draws from the slab, most of all where its atom is bonded to the surface. A bond here is a distance within about 0.4 Å of the sum of two covalent radii.", "scale": "The calculation gives only differences, so each functional is made to match one measured line of each element, which no shift depends on: Si 2p3/2 at 107.1 eV in SiH4 gas (our estimate from the 107.3 eV that Ozaki et al., 2016 give for Si 2p, which we take for the doublet's centre); Cl 2p3/2 at 207.39 eV in HCl gas (as given by Beach, 1985); C 1s at 290.84 eV in CH4 gas (as given by Wang and Chong, 2025); Ga 2p3/2 at 1116.4 eV from the Fermi level in gallium (as given by the X-Ray Data Booklet), with HSE06 made to match r²SCAN on GaMe3 gas instead; O 1s at 539.9 eV in H2O gas (as given by Ozaki et al., 2016). ", "known_errors": "Our lab check was on OH, water and small molecules on oxides, half of them on TiO₂. r²SCAN missed 14 measured shifts between two lines of one element in one sample by 0.30 eV on average, or 11% of their mean size (HSE06 by 0.31 eV and PBEsol by 0.29 eV), and by 1.1 at most, and had the right sign in 14 of the 14 of 0.2 eV or more. It missed 4 distances between lines of unlike elements by 0.34 eV on average, or 0.16% (HSE06 by 0.26 eV and PBEsol by 0.53 eV), and by 0.5 at most. That met our own marks. It had no case like this one, with such a species on this sort of substrate, so these values' errors may be larger. The scale of Ga is set in a metallic crystal, and carries over to other materials less well. On such scales r²SCAN's binding energies of gases were off from measurements by -0.1 to +0.1 eV for Sn, -1.2 to -0.3 eV for Ti, -1.1 to -0.3 eV for Cr, +0.3 to +0.4 eV for Fe and +0.2 to +0.9 eV for Co (at most 0.3%), and no other element was tested. A distance between such a line and another element's has that error too, and shifts between like compounds should be surer. On the molecules by which we chose the PAW files, r²SCAN's shifts differed on average from those of all-electron PySCF, whose whole core relaxes, by 0.18 eV for Si (7%; 6 molecules; 0.11 eV in the final-state part alone), 0.09 eV for Cl (3%; 7 molecules; 0.03 eV in the final-state part alone), 0.05 eV for C (1%; 10 molecules; 0.03 eV in the final-state part alone), 0.04 eV for Ga (2%; 4 molecules; 0.29 eV in the final-state part alone) and 0.03 eV for O (2%; 8 molecules; 0.05 eV in the final-state part alone). In tests on a few insulators and semiconductors, a line moved by 0.03 eV on average and 0.16 at most with the holes twice as far apart, at the same coverage (21 holes, in PBEsol); by 0.03 eV on average and 0.10 at most with a thicker slab (9 holes, in PBEsol); by 0.01 eV on average and 0.08 at most with a finer k-mesh (15 holes, in PBEsol); by 0.03 eV on average and 0.13 at most with a cutoff of 600 eV and exact projectors (9 holes, in r²SCAN). Between our thin slabs of one compound, the distance of the substrate's own lines from each other varies by up to about 0.4 eV (0.7 in SrTiO₃). No shift of a surface species from a free molecule was checked against measurements, and such a one also has the error of the face's vacuum level. The lines are for this coverage, and include the field of the species in the other cells. In three PBEsol tests outside metals, a quarter of the coverage moved a line by 0.14 to 0.37 eV, or 14 to 27% of the species' change to the vacuum level. A line also depends on its structure: bonds 0.02 Å shorter moved one molecule's Hf 4f by 0.22 eV.", "substrate": {"about": "Its own lines are of a hole on one atom near the clean slab's middle, which is only 4 Å under its outermost atoms, moved by their initial-state shifts to the mean of that element's atoms there.", "binding_energy_eV": {"Ga 2p3/2": {"r²SCAN": 1123.11, "HSE06": 1123.21, "PBEsol": 1122.89}, "O 1s": {"r²SCAN": 536.34, "HSE06": 536.29, "PBEsol": 536.42}}, "standard_deviation_of_those_atoms'_levels_in_r²SCAN_eV": {"Ga": 0.11, "O": 0.21}, "electronic_permittivity_in_the_slab's_middle_in_r²SCAN": 4.0, "change_of_the_vacuum_level_from_the_clean_face's_in_r²SCAN_eV": -1.16}, "lines": [{"line": "Si 2p3/2", "atom": "Si1", "which_is": "Si in SiMe3Cl, bonded to 3 C and Cl", "atoms_like_it_with_itself": 1, "bond_lengths_ang": {"C": [1.84, 1.85, 1.86], "Cl": [2.16]}, "height_over_the_clean_face's_outermost_heavy_atom_ang": 3.1, "binding_energy_eV": {"r²SCAN": 107.68, "HSE06": 107.74, "PBEsol": 107.59}, "shifts": [{"from": "free SiMe3Cl's Si bonded to 3 C and Cl", "eV": {"r²SCAN": 0.76, "HSE06": 0.79, "PBEsol": 0.7}, "initial-state_part_in_r²SCAN_eV": 1.76, "final-state_part_in_r²SCAN_eV": -1.0}], "in_r²SCAN": {"bader_charge_without_and_with_the_hole_e": [2.78, 1.86], "species'_gain_of_bader_electrons_with_the_hole": 0.12, "correction_for_the_hole's_images_already_included_eV": 2.71}}, {"line": "Cl 2p3/2", "atom": "Cl2", "which_is": "Cl in SiMe3Cl, bonded to Si, and to Ga of the surface", "atoms_like_it_with_itself": 1, "bond_lengths_ang": {"Si": [2.16], "surface Ga": [2.43]}, "height_over_the_clean_face's_outermost_heavy_atom_ang": 2.0, "binding_energy_eV": {"r²SCAN": 206.31, "HSE06": 206.32, "PBEsol": 206.23}, "shifts": [{"from": "free SiMe3Cl's Cl bonded to Si", "eV": {"r²SCAN": 0.99, "HSE06": 1.02, "PBEsol": 0.91}, "initial-state_part_in_r²SCAN_eV": 2.4, "final-state_part_in_r²SCAN_eV": -1.41}], "in_r²SCAN": {"bader_charge_without_and_with_the_hole_e": [-0.7, 0.0], "species'_gain_of_bader_electrons_with_the_hole": 0.16, "correction_for_the_hole's_images_already_included_eV": 2.56}}, {"line": "C 1s", "atom": "C3", "which_is": "C in SiMe3Cl, bonded to 3 H and Si", "atoms_like_it_with_itself": 3, "bond_lengths_ang": {"H": [1.09, 1.09, 1.09], "Si": [1.85]}, "height_over_the_clean_face's_outermost_heavy_atom_ang": 4.7, "binding_energy_eV": {"r²SCAN": 290.83, "HSE06": 290.87, "PBEsol": 290.83}, "shifts": [{"from": "free SiMe3Cl's C bonded to 3 H and Si", "eV": {"r²SCAN": 0.68, "HSE06": 0.7, "PBEsol": 0.64}, "initial-state_part_in_r²SCAN_eV": 1.49, "final-state_part_in_r²SCAN_eV": -0.81}], "in_r²SCAN": {"bader_charge_without_and_with_the_hole_e": [-0.76, -1.4], "species'_gain_of_bader_electrons_with_the_hole": 0.1, "range_of_the_like_atoms'_initial-state_shifts_from_this_one_eV": [-0.32, 0.2], "correction_for_the_hole's_images_already_included_eV": 2.9}}, {"line": "Ga 2p3/2", "atom": "Ga4", "which_is": "surface Ga bonded to 3 O, and to Cl of the species", "atoms_like_it_with_itself": 1, "bond_lengths_ang": {"O": [1.76, 1.82, 1.84], "species Cl": [2.43]}, "height_over_the_clean_face's_outermost_heavy_atom_ang": -0.2, "binding_energy_eV": {"r²SCAN": 1123.35, "HSE06": 1123.45, "PBEsol": 1123.15}, "shifts": [{"from": "the substrate's own line", "eV": {"r²SCAN": 0.24, "HSE06": 0.23, "PBEsol": 0.25}, "initial-state_part_in_r²SCAN_eV": 0.37, "final-state_part_in_r²SCAN_eV": -0.13}], "in_r²SCAN": {"bader_charge_without_and_with_the_hole_e": [1.82, 2.18], "correction_for_the_hole's_images_already_included_eV": 2.3}}], "agreement_of_the_functionals": {"shifts_whose_sign_they_agree_on": 4, "shifts_whose_sign_they_disagree_on": 0, "their_mean_span": "0.07 eV, or 10% of the shifts' mean size"}, "clean_face's_top_atoms'_binding_energies_in_r²SCAN_eV": ["Ga bonded to 3 O, 0.4 Å deep: 1123.61", "Ga bonded to 4 O, 0.4 Å deep: 1123.31", "Ga bonded to 6 O, 1.5 Å deep: 1123.10", "Ga bonded to 4 O, 1.5 Å deep: 1122.93"], "structure": {"about": "In Å, with z along the outward normal. The atoms with lines are numbered, and the rest of the species and the slab's nearest atoms follow.", "cell_ang": [[11.595, 0.0, 0.0], [-2.913, 11.854, 0.0], [0.0, 0.0, 24.0]], "atoms": ["Si1 0.00 0.00 0.00", "Cl2 -1.79 -0.56 -1.08", "C3 -0.29 -0.80 1.65", "Ga4 -1.52 0.52 -3.24", "C 1.41 -0.79 -0.92", "H 2.36 -0.64 -0.41", "H 1.23 -1.87 -0.99", "H 1.46 -0.28 -1.89", "H 0.56 -0.61 2.30", "H -1.18 -0.39 2.13", "H -0.41 -1.88 1.55", "C 0.06 1.84 0.05", "H -0.83 2.26 0.51", "H 0.93 2.16 0.64", "H 0.17 2.24 -0.96", "O 0.08 1.23 -3.09", "O -3.03 1.54 -3.15", "O -1.62 -0.71 -4.60", "Ga 1.37 -2.16 -3.40", "O 2.76 1.56 -3.05", "O -0.24 -2.75 -3.07", "O 1.47 -0.81 -4.63", "O 2.90 -3.05 -3.10", "Ga -1.55 0.26 -6.21", "Ga 1.20 1.14 -4.55", "O -1.60 3.22 -4.83", "Ga -2.92 3.36 -3.50", "Ga -4.52 1.12 -4.53", "O 0.07 1.11 -6.13", "O -4.30 -0.84 -4.63", "O -2.90 -3.06 -3.07", "Ga 4.31 0.74 -3.45", "Ga -1.37 -2.64 -4.53", "O -3.10 1.30 -6.19"]}, "run_times": ["the ground state of a slab in VASP, in PBEsol and then r²SCAN and then HSE06, with its answer to a field (134 atoms): 3,505 s on 16 vCPUs (AMD EPYC).", "a core hole of a slab in VASP, in PBEsol and then r²SCAN and then HSE06, 4 runs (134 atoms): 1,709 to 2,090 s each on 16 vCPUs (AMD EPYC, Intel Xeon)."]}